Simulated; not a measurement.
{"formula": "Sr13Ir2", "space_group": "P-1", "property": "Bader charges", "method": {"name": "r²SCAN, with Bader's analysis of the density", "program": "our DFT code", "known_error": "In our tests on over 100 crystals, our DFT code's and VASP's mean charges of an element differed by 0.01 e in the median, and by about 0.3 e at most, in perchlorates, where our DFT code's match a calculation with all the electrons."}, "notes": ["Sites are numbered by element in the order of the structure's list, and are given only where an element's atoms differ by 0.05 e or more.", "A Bader charge is not an oxidation state: in a salt it's usually smaller, and in an alloy it also counts how the atoms share the space.", "Our own script averages the atoms' charges, and gives any maximum of the density on a bond between two like atoms of a non-metal or metalloid to those atoms.", "The values leave out spin–orbit coupling."], "caution": "Some of these results are doubtful; see the notes after them.", "values": {"mean_charges_e": null}, "structure": {"cell": {"a": 7.476, "b": 9.634, "c": 11.37, "alpha": 64.96, "beta": 83.37, "gamma": 82.7}, "sites": [["Sr", "1a", 0, 0, 0], ["Sr", "2i", 0.0851, 0.8548, 0.6969], ["Sr", "2i", 0.1358, 0.7036, 0.3793], ["Sr", "2i", 0.2329, 0.5312, 0.0812], ["Sr", "2i", 0.3028, 0.3743, 0.7684], ["Sr", "2i", 0.375, 0.2279, 0.4733], ["Sr", "2i", 0.4776, 0.069, 0.1588], ["Ir", "2i", 0.1923, 0.1142, 0.7335]], "relaxed_in": "r²SCAN", "starting_structure": "a calculated one from the Open Quantum Materials Database"}, "ground_state": {"method": "r²SCAN", "program": "our DFT code", "energy_above_hull_meV_per_atom": 11, "magnetic_order": "ferromagnetic", "kind_of_order_is_decided_in_this_method": false}, "notes_on_the_results": {"notes": ["A run for this analysis departs from the ground state's: a moment differs by 1.01 μB. So one of the two isn't converged, or they are in different states. For that reason its figures, which follow, don't count as the crystal's values.", "Bader charges, in e, as each element's mean: Sr +0.50 and Ir −3.23.", "Where an element's atoms differ, their charges by site are: Sr1 +1.07, Sr2 +0.68, Sr3 +0.60, Sr4 −0.61, Sr5 +0.68, Sr6 +0.65 and Sr7 +0.69.", "The atoms' regions have mean volumes, in Å³, of: Sr 46.1 and Ir 67.3.", "The remaining notes are on the crystal's structure and ground state.", "The magnetic order is undecided, since a rougher run with opposed spins, which are slight within the atomic spheres, ended near or below parallel spins and wasn't followed up. DFT often gives a metal weak moments that the real one lacks, so this one's may not be real."]}, "run_times": {"this_property": ["Our DFT code, r²SCAN single point with Bader charges, 2 runs (15 atoms, 140 k-points, spin-polarised): 8.8 to 10 min each on 16 vCPUs (AMD EPYC)."]}}